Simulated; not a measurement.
{"material": "amorphous Al₂Zr₂O₇ on monolayer WS₂", "family": "amorphous insulators on monolayer channels", "design": {"channel": "WS2", "host": "Al", "guest": "Zr", "share": 0.5, "nitrogen": 0}, "what": "one periodic stack of amorphous Al₂Zr₂O₇ and monolayer WS₂, with two interfaces", "formula": "Al22W12Zr22H8O81S24", "method": "A stack is periodic, with one perfect trigonal prismatic sheet of 12 formula units between the two faces of a film of the insulator. The film was melted and quenched alone by the learned potential PET-MAD, with every mass set to 25 u, and four hydrogens on each face, which extra anions balance (two H₂O in an oxide). Restraints kept it within 21 Å, the anions apart, and each hydrogen on an anion near its face. That potential, with D3's dispersion, laid the sheet on the film and set the stack's height. Then r²SCAN+rVV10 relaxed its atoms for up to about eight steps at Γ, and r²SCAN at one other k-point lined up the sheet and the film's middle by the potentials at their atoms. The insulator's edges are medians over 6 cells of the glass alone, which PET-MAD quenched and r²SCAN relaxed. They are from PBE0 with 1/ε∞ of exact exchange, in one snapshot of PET-MAD's zero-point and 300 K vibrations. The sheet is cut from the 2H crystal, as r²SCAN+rVV10 relaxes that. Its edges are the free sheet's in HSE06, each moved as spin–orbit coupling moves r²SCAN's. The code is our DFT code, but for the crystal, the spin–orbit shifts and the glass's ε∞, which are VASP's.", "check_against_measurements": {"summary": "This method failed its check, against 20 barriers for holes by photoemission on MoS₂ and WS₂ of one or more layers. A change of insulator was 1.31 eV off (root mean square), where 0.5 was allowed and predicting no change gives 1.28. The values were 1.0 eV off, and the worst, one each of TiO₂ and ZnO, 2.5 eV. Three changes of channel on silica were 0.95 eV off, against 0.57. Six conduction edges by internal photoemission were from 0.4 eV too low to 1.4 eV too high. These figures are from before hydrogen was tethered to the anions in the melt. The channel's gap, which the barrier for electrons subtracts, is unchecked, as are the density, the permittivity and the bonds.", "properties": {}}, "caveats": ["The barriers rest on the dipoles of the film's faces, which the potential and the assumed amount of hydrogen set, and the standard errors leave that out. The potential feels no long-range field, and nothing keeps a film unpolarised. So a stack's barriers are for the film's middle, between faces whose own can differ by 2 eV. An insulator that is grown on a sheet may meet it quite differently, and its screening of the sheet's gap isn't included.", "A stack has a gap if r²SCAN gives it over 0.3 eV at its one k-point. The others are averaged in, and the mean is unsound if they are the majority.", "By our own rule, a cell is partly crystallised if its cations' strongest Bragg peak is over half a perfect crystal's. Glassy ones have 0.15 to 0.4 of it, and some lie between.", "The hybrid's gaps of these glasses can miss those of real films by about 2 eV either way. Silica's is 9.9 eV against a measured 8.9 (Afanas'ev and Stesmans, 2000).", "The quick quench leaves defects in some films, such as molecules of water, or silicon with under four anions."], "against_photoemission": "This very pair wasn't compared. In the check's Al₂O₃ on monolayer WS₂, the barrier for holes is 0.32 eV above one group's measured value. In the check's ZrO₂ on monolayer WS₂, the barrier for holes is 0.57 eV below one group's measured value. This design may miss by another amount.", "this_stack": {"electron_barrier_ev": 1.851, "hole_barrier_ev": 2.388, "r2scan_gap_at_one_k_point_ev": 2.468}, "mean_of_all_stacks": {"electron_barrier_ev": 1.801, "hole_barrier_ev": 2.442, "percent_with_a_gap": 100.0}, "partly_crystallised": false, "strongest_bragg_peak_of_the_cations": 0.204, "closest_pair_across_without_hydrogen": {"atoms": "S–O", "angstrom": 3.0}, "hydrogens_on_no_anion": 0, "oxygens_with_two_or_more_hydrogens": 1, "quench_ps": 13.8, "structure_from_learned_potential": {"lattice_angstrom": [[10.97, 0.0, 0.0], [-5.485, 9.5, 0.0], [0.0, 0.0, 24.397]], "sites_fractional": [["W", 0.1659, 0.6462, 0.0721], ["S", 0.8322, 0.3129, 0.0105], ["S", 0.8325, 0.3121, 0.1367], ["W", 0.333, 0.9793, 0.0721], ["S", 0.9993, 0.6458, 0.0084], ["S", 0.0003, 0.6472, 0.1366], ["W", 0.1673, 0.1464, 0.0725], ["S", 0.8335, 0.8128, 0.0079], ["S", 0.8328, 0.8131, 0.1361], ["W", 0.333, 0.4792, 0.0718], ["S", 0.0007, 0.146, 0.0091], ["S", 0.9991, 0.145, 0.1363], ["W", 0.4984, 0.8117, 0.0713], ["S", 0.165, 0.4783, 0.0081], ["S", 0.1672, 0.4806, 0.1358], ["W", 0.4998, 0.3128, 0.072], ["S", 0.1661, 0.9795, 0.0084], ["S", 0.1662, 0.9795, 0.1363], ["W", 0.6662, 0.6464, 0.0718], ["S", 0.3327, 0.3124, 0.008], ["S", 0.3337, 0.3137, 0.136], ["W", 0.8326, 0.9786, 0.0721], ["S", 0.4991, 0.6452, 0.0075], ["S", 0.4991, 0.6464, 0.1357], ["W", 0.6648, 0.145, 0.0727], ["S", 0.3318, 0.8125, 0.0077], ["S", 0.3334, 0.8128, 0.136], ["W", 0.8332, 0.4808, 0.0729], ["S", 0.5, 0.146, 0.0081], ["S", 0.4993, 0.1463, 0.1364], ["W", 0.9996, 0.8125, 0.0722], ["S", 0.6671, 0.4797, 0.0081], ["S", 0.6656, 0.4802, 0.1363], ["W", 1.0, 0.3126, 0.0729], ["S", 0.6669, 0.9802, 0.0077], ["S", 0.6645, 0.9771, 0.1349], ["Al", 0.2451, 0.9581, 0.3862], ["O", 0.4539, 0.0015, 0.6304], ["Zr", 0.9732, 0.2593, 0.5744], ["Al", 0.8159, 0.8685, 0.7203], ["Al", 0.908, 0.8418, 0.8439], ["O", 0.1755, 0.2696, 0.5686], ["O", 0.9122, 0.1633, 0.8051], ["O", 0.978, 0.3713, 0.297], ["O", 0.199, 0.8237, 0.4399], ["O", 0.0964, 0.4615, 0.5888], ["O", 0.2006, 0.5311, 0.3472], ["O", 0.6637, 0.6951, 0.7269], ["Zr", 0.5238, 0.2027, 0.6556], ["O", 0.6321, 0.5152, 0.5203], ["O", 0.658, 0.5544, 0.6238], ["O", 0.189, 0.2902, 0.4165], ["O", 0.9306, 0.5955, 0.6233], ["Zr", 0.9533, 0.4179, 0.464], ["Zr", 0.5739, 0.937, 0.6759], ["O", 0.195, 0.7624, 0.6249], ["O", 0.7498, 0.075, 0.2451], ["Al", 0.7372, 0.4182, 0.3798], ["O", 0.7399, 0.6644, 0.8344], ["O", 0.4105, 0.0641, 0.794], ["O", 0.0246, 0.4752, 0.6965], ["O", 0.0401, 0.6883, 0.3137], ["Zr", 0.992, 0.1079, 0.4213], ["O", 0.6081, 0.0276, 0.4659], ["O", 0.6782, 0.3913, 0.835], ["Zr", 0.6495, 0.6494, 0.4505], ["Al", 0.4737, 0.7245, 0.5571], ["Al", 0.4236, 0.3775, 0.7419], ["Al", 0.9543, 0.3317, 0.8426], ["O", 0.8502, 0.6989, 0.4258], ["O", 0.6367, 0.6965, 0.3735], ["Zr", 0.6276, 0.238, 0.7856], ["O", 0.8583, 0.8323, 0.2809], ["O", 0.8949, 0.8005, 0.6767], ["O", 0.3712, 0.4111, 0.3369], ["O", 0.348, 0.1297, 0.4109], ["O", 0.6462, 0.0696, 0.8221], ["O", 0.0882, 0.0351, 0.4838], ["O", 0.9811, 0.6351, 0.7945], ["O", 0.849, 0.35, 0.5422], ["Al", 0.8303, 0.5612, 0.8483], ["O", 0.6935, 0.2562, 0.35], ["Zr", 0.8045, 0.5259, 0.5568], ["O", 0.424, 0.5305, 0.4426], ["O", 0.1077, 0.0295, 0.6094], ["Zr", 0.4317, 0.6257, 0.3568], ["O", 0.3771, 0.4003, 0.6746], ["Zr", 0.1898, 0.2125, 0.6601], ["O", 0.9175, 0.4607, 0.881], ["O", 0.756, 0.08, 0.5524], ["O", 0.7738, 0.0004, 0.7074], ["Al", 0.7055, 0.9551, 0.4957], ["O", 0.3029, 0.2566, 0.7967], ["O", 0.3691, 0.3076, 0.5018], ["O", 0.3435, 0.9411, 0.3365], ["O", 0.7728, 0.5007, 0.7197], ["O", 0.4674, 0.7634, 0.3004], ["Al", 0.2912, 0.736, 0.4594], ["Al", 0.0821, 0.5746, 0.6344], ["O", 0.7542, 0.532, 0.3224], ["O", 0.0219, 0.274, 0.4919], ["O", 0.7083, 0.2942, 0.4548], ["O", 0.1906, 0.3288, 0.2419], ["Al", 0.2527, 0.0775, 0.7814], ["Al", 0.3275, 0.8943, 0.574], ["O", 0.9607, 0.7328, 0.8831], ["Zr", 0.9106, 0.7487, 0.3402], ["O", 0.0643, 0.9251, 0.3859], ["Zr", 0.8183, 0.1744, 0.3149], ["O", 0.4103, 0.7721, 0.4057], ["Zr", 0.244, 0.1109, 0.54], ["O", 0.9251, 0.4888, 0.3904], ["O", 0.1108, 0.9341, 0.8178], ["O", 0.6354, 0.3141, 0.5916], ["O", 0.6632, 0.1655, 0.7014], ["O", 0.5386, 0.8002, 0.6198], ["O", 0.8641, 0.3476, 0.7796], ["O", 0.87, 0.2096, 0.4095], ["O", 0.1729, 0.8892, 0.5436], ["O", 0.8471, 0.9486, 0.8846], ["O", 0.884, 0.215, 0.904], ["Al", 0.464, 0.8886, 0.3442], ["Zr", 0.4816, 0.4338, 0.5835], ["Al", 0.9242, 0.5106, 0.7425], ["O", 0.3641, 0.7865, 0.529], ["Zr", 0.2442, 0.4102, 0.4958], ["Al", 0.2342, 0.375, 0.7986], ["Zr", 0.0208, 0.8164, 0.4736], ["O", 0.9836, 0.1897, 0.6499], ["O", 0.2664, 0.7871, 0.8473], ["O", 0.9885, 0.1392, 0.3364], ["Al", 0.747, 0.6202, 0.6848], ["O", 0.3698, 0.2231, 0.6111], ["Zr", 0.1596, 0.3376, 0.3207], ["O", 0.8664, 0.9152, 0.7871], ["Al", 0.1055, 0.7742, 0.8374], ["Al", 0.6001, 0.6655, 0.7964], ["O", 0.1768, 0.5484, 0.4674], ["Zr", 0.446, 0.8924, 0.809], ["Al", 0.0436, 0.5374, 0.3323], ["O", 0.1355, 0.301, 0.7349], ["O", 0.9557, 0.5922, 0.4968], ["O", 0.8236, 0.9427, 0.4524], ["O", 0.4342, 0.8386, 0.7325], ["Zr", 0.4005, 0.3245, 0.4112], ["O", 0.4232, 0.0733, 0.5358], ["Zr", 0.6378, 0.1771, 0.5252], ["O", 0.3874, 0.541, 0.5577], ["O", 0.1358, 0.4147, 0.8401], ["O", 0.5946, 0.8172, 0.8201], ["O", 0.4281, 0.5134, 0.7853], ["Al", 0.6795, 0.1445, 0.4088], ["O", 0.6078, 0.7743, 0.509], ["O", 0.6422, 0.013, 0.3569], ["O", 0.6087, 0.4456, 0.4125], ["Zr", 0.0321, 0.8207, 0.6118], ["O", 0.518, 0.2921, 0.7286], ["O", 0.2232, 0.0892, 0.7107], ["O", 0.8969, 0.7565, 0.5486], ["Al", 0.7654, 0.9903, 0.8215], ["Zr", 0.9298, 0.2332, 0.7256], ["H", 0.7852, 0.8564, 0.2823], ["H", 0.6665, 0.9852, 0.2394], ["H", 0.6649, 0.5237, 0.3135], ["H", 0.126, 0.3335, 0.2166], ["H", 0.8639, 0.2485, 0.9381], ["H", 0.9929, 0.5174, 0.9061], ["H", 0.7926, 0.8998, 0.9167], ["H", 0.9035, 0.1385, 0.9106]]}, "structure_after_r2scan": {"lattice_angstrom": [[10.97, 0.0, 0.0], [-5.485, 9.5, 0.0], [0.0, 0.0, 24.397]], "sites_fractional": [["W", 0.1266, 0.5964, 0.077], ["S", 0.7926, 0.2625, 0.0142], ["S", 0.7926, 0.2625, 0.1418], ["W", 0.2934, 0.9293, 0.0769], ["S", 0.9603, 0.5966, 0.0128], ["S", 0.9605, 0.5971, 0.1416], ["W", 0.1284, 0.0962, 0.0771], ["S", 0.7939, 0.7637, 0.0123], ["S", 0.7931, 0.7622, 0.1414], ["W", 0.2936, 0.4289, 0.0768], ["S", 0.9609, 0.0961, 0.0138], ["S", 0.9607, 0.0953, 0.1413], ["W", 0.4593, 0.7619, 0.0764], ["S", 0.1264, 0.4291, 0.0129], ["S", 0.128, 0.431, 0.1414], ["W", 0.4609, 0.2628, 0.0765], ["S", 0.1271, 0.9297, 0.0125], ["S", 0.1272, 0.9293, 0.1415], ["W", 0.627, 0.5965, 0.0766], ["S", 0.2939, 0.2625, 0.0123], ["S", 0.2957, 0.2631, 0.141], ["W", 0.7928, 0.9287, 0.0773], ["S", 0.4598, 0.5955, 0.0122], ["S", 0.4599, 0.5958, 0.141], ["W", 0.6258, 0.0947, 0.0773], ["S", 0.2926, 0.7626, 0.0123], ["S", 0.2936, 0.7628, 0.1412], ["W", 0.7939, 0.4306, 0.0773], ["S", 0.4603, 0.0955, 0.0125], ["S", 0.46, 0.096, 0.1414], ["W", 0.9604, 0.7634, 0.0769], ["S", 0.6278, 0.4302, 0.0124], ["S", 0.6266, 0.4302, 0.1412], ["W", 0.9606, 0.2631, 0.0778], ["S", 0.6268, 0.9291, 0.0123], ["S", 0.6247, 0.9271, 0.141], ["Al", 0.2469, 0.971, 0.3866], ["O", 0.4639, 0.0173, 0.625], ["Zr", 0.976, 0.268, 0.5736], ["Al", 0.8271, 0.888, 0.7165], ["Al", 0.9289, 0.8606, 0.8384], ["O", 0.1772, 0.2768, 0.5678], ["O", 0.9358, 0.1847, 0.8035], ["O", 0.9767, 0.3779, 0.3], ["O", 0.1988, 0.8318, 0.4386], ["O", 0.1083, 0.4739, 0.5838], ["O", 0.2039, 0.5426, 0.3453], ["O", 0.6771, 0.714, 0.7238], ["Zr", 0.502, 0.2056, 0.6602], ["O", 0.6407, 0.5288, 0.5175], ["O", 0.6763, 0.5766, 0.6204], ["O", 0.1899, 0.3007, 0.4155], ["O", 0.9434, 0.6077, 0.6216], ["Zr", 0.9497, 0.4248, 0.464], ["Zr", 0.5845, 0.9571, 0.6732], ["O", 0.206, 0.7746, 0.6228], ["O", 0.7721, 0.0691, 0.251], ["Al", 0.7416, 0.4379, 0.375], ["O", 0.7628, 0.6839, 0.8293], ["O", 0.4375, 0.0874, 0.7939], ["O", 0.0398, 0.4854, 0.6926], ["O", 0.0424, 0.6992, 0.3146], ["Zr", 0.9933, 0.1166, 0.4228], ["O", 0.6106, 0.0381, 0.469], ["O", 0.7035, 0.4114, 0.8345], ["Zr", 0.6544, 0.6634, 0.4486], ["Al", 0.4767, 0.733, 0.5568], ["Al", 0.4395, 0.3939, 0.7391], ["Al", 0.9737, 0.3512, 0.841], ["O", 0.8531, 0.71, 0.4229], ["O", 0.6374, 0.7075, 0.3719], ["Zr", 0.6502, 0.2592, 0.784], ["O", 0.8964, 0.8744, 0.278], ["O", 0.9077, 0.82, 0.6737], ["O", 0.3729, 0.4226, 0.3362], ["O", 0.3454, 0.1395, 0.4149], ["O", 0.6713, 0.0899, 0.8215], ["O", 0.0844, 0.0407, 0.4844], ["O", 0.0093, 0.6511, 0.7923], ["O", 0.852, 0.3593, 0.5465], ["Al", 0.8545, 0.582, 0.8452], ["O", 0.6918, 0.269, 0.3525], ["Zr", 0.807, 0.5339, 0.5578], ["O", 0.4264, 0.5425, 0.4414], ["O", 0.1225, 0.0405, 0.6101], ["Zr", 0.4319, 0.6368, 0.3558], ["O", 0.4017, 0.4118, 0.6699], ["Zr", 0.2051, 0.2285, 0.653], ["O", 0.9397, 0.4796, 0.8791], ["O", 0.7619, 0.0881, 0.5545], ["O", 0.7849, 0.0213, 0.7064], ["Al", 0.7079, 0.9644, 0.4966], ["O", 0.3182, 0.2704, 0.7934], ["O", 0.3713, 0.3214, 0.4994], ["O", 0.3458, 0.9572, 0.3364], ["O", 0.8001, 0.5318, 0.7193], ["O", 0.4658, 0.7759, 0.2999], ["Al", 0.2908, 0.744, 0.4582], ["Al", 0.095, 0.5867, 0.6299], ["O", 0.7579, 0.551, 0.3183], ["O", 0.0233, 0.2833, 0.4916], ["O", 0.7095, 0.3018, 0.4607], ["O", 0.1708, 0.2923, 0.2462], ["Al", 0.2827, 0.0973, 0.777], ["Al", 0.3334, 0.9049, 0.5712], ["O", 0.9848, 0.7562, 0.8783], ["Zr", 0.9182, 0.7691, 0.3372], ["O", 0.0673, 0.9392, 0.3859], ["Zr", 0.8179, 0.1822, 0.3191], ["O", 0.4105, 0.7827, 0.4047], ["Zr", 0.2515, 0.1208, 0.535], ["O", 0.925, 0.4984, 0.3903], ["O", 0.1346, 0.9522, 0.8093], ["O", 0.6282, 0.3262, 0.5929], ["O", 0.6559, 0.1749, 0.6992], ["O", 0.5426, 0.8129, 0.6187], ["O", 0.8838, 0.3655, 0.7765], ["O", 0.8677, 0.2188, 0.4106], ["O", 0.1769, 0.897, 0.5411], ["O", 0.869, 0.9663, 0.8807], ["O", 0.9246, 0.2426, 0.9054], ["Al", 0.4629, 0.9006, 0.344], ["Zr", 0.4965, 0.4469, 0.5811], ["Al", 0.946, 0.5297, 0.7394], ["O", 0.3665, 0.7931, 0.5272], ["Zr", 0.247, 0.424, 0.4962], ["Al", 0.2542, 0.3921, 0.7965], ["Zr", 0.0202, 0.8225, 0.4726], ["O", 0.9979, 0.2025, 0.6489], ["O", 0.2906, 0.8113, 0.8469], ["O", 0.9865, 0.1466, 0.3393], ["Al", 0.7617, 0.639, 0.6825], ["O", 0.3721, 0.2353, 0.6034], ["Zr", 0.159, 0.3426, 0.3223], ["O", 0.8883, 0.9371, 0.7823], ["Al", 0.13, 0.7955, 0.8333], ["Al", 0.6185, 0.6824, 0.7936], ["O", 0.1764, 0.5566, 0.4653], ["Zr", 0.4702, 0.913, 0.8087], ["Al", 0.0457, 0.5473, 0.3326], ["O", 0.1616, 0.3172, 0.7306], ["O", 0.9554, 0.5992, 0.496], ["O", 0.8224, 0.9498, 0.4518], ["O", 0.4495, 0.8616, 0.7317], ["Zr", 0.4036, 0.3372, 0.4108], ["O", 0.4232, 0.0818, 0.5317], ["Zr", 0.6392, 0.185, 0.5306], ["O", 0.3935, 0.5496, 0.5575], ["O", 0.155, 0.4358, 0.8351], ["O", 0.6165, 0.8359, 0.8172], ["O", 0.4456, 0.529, 0.7829], ["Al", 0.6763, 0.1576, 0.4121], ["O", 0.6107, 0.783, 0.5087], ["O", 0.6385, 0.026, 0.3594], ["O", 0.6122, 0.457, 0.4104], ["Zr", 0.0405, 0.8306, 0.6093], ["O", 0.5502, 0.3271, 0.7305], ["O", 0.2909, 0.1241, 0.7028], ["O", 0.9021, 0.7673, 0.5475], ["Al", 0.7879, 0.0104, 0.8181], ["Zr", 0.957, 0.2555, 0.7243], ["H", 0.8777, 0.9497, 0.2699], ["H", 0.684, 0.9835, 0.2447], ["H", 0.6673, 0.5436, 0.3126], ["H", 0.0894, 0.2263, 0.2256], ["H", 0.8742, 0.253, 0.9365], ["H", 0.0212, 0.5378, 0.9014], ["H", 0.8136, 0.9162, 0.9124], ["H", 0.9321, 0.1583, 0.9092]]}, "definitions": "The barrier for holes is the channel's valence edge less the insulator's, and that for electrons is the insulator's conduction edge less the channel's. By our own rule, the glass's valence edge passes over one filled level for every 20 anions, which in oxides usually puts it 0.2 to 0.7 eV under the highest, and with nitrogen can put it further. Its conduction edge passes over up to as many empty levels that are spread over fewer than ten atoms.", "run_times": ["r²SCAN and HSE06 on the channel in our DFT code, 2 runs (3 to 12 atoms): 22 to 28 s each on 16 vCPUs (AMD EPYC, Intel Xeon).", "melt, quench and vibrations of the glass with PET-MAD, 6 runs (110 atoms): 1,083 to 4,447 s each on 4 vCPUs (AMD EPYC, Intel Xeon).", "r²SCAN relaxation of the glass in our DFT code, 6 runs (110 atoms): 102 to 348 s each on 16 vCPUs (AMD EPYC, Intel Xeon).", "levels of the glass in our DFT code, once with HSE06 and twice with dielectric-dependent PBE0, 6 runs (110 atoms): 188 to 1,112 s each on 16 vCPUs (AMD EPYC, Intel Xeon).", "melt and quench of the film with PET-MAD, 16 runs (133 atoms): 1,001 to 3,455 s each on 4 vCPUs (AMD EPYC, Intel Xeon).", "relaxation of the sheet on the film with PET-MAD and D3, 16 runs (169 atoms): 273 to 948 s each on 4 vCPUs (AMD EPYC, Intel Xeon).", "r²SCAN+rVV10 relaxation of the stack in our DFT code, 16 runs (169 atoms): 58 to 124 s each on 16 vCPUs (AMD EPYC)."]}